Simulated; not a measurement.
{"step": "MoO2(acac)2* → MoO2(CH3C(O)CC(CH3)O)(acac)* + H*", "covered_by": "CH3*, 10 in the cell, or 5.7 a nm²", "abbreviations": {"acac": "acetylacetonate, C5H7O2"}, "face": "Mo(110)", "about": "Part of a network of reactions for the thermal atomic layer deposition of Mo on itself. The slab was cut from the crystal at rev-vdW-DF2's lattice (a = 3.149 Å), and is 6.7 Å thick, with its lowest 50% of atoms held. In rev-vdW-DF2's tests of this slab with Cl, CO and an adatom, a finer k-mesh than the energies' moved an energy of adsorption by up to 0.03 eV (1.5%), a wider cell (where the site was the same) by 0.02 eV (0.8%), and more held layers by 0.02 eV (0.9%), where the percentages are of those energies' mean size. ", "method": "Plane-wave PAW DFT in our DFT code. rev-vdW-DF2 made the structures and vibrations, from starts that learned potentials proposed, and r²SCAN+rVV10, optB88-vdW and RPBE are single points on those structures. optB88-vdW is close kin to rev-vdW-DF2, so their agreement shows little. RPBE has no dispersion, so it binds large fragments too weakly, to the slab and to each other. A star marks what is adsorbed. Energies are electronic, with no zero-point energy unless they say so. PET-MAD ran with D3 dispersion. The slab is Mo100, with its lowest 50 atoms held, in a cell of 1.75 nm² by 25 Å, with a dipole correction. Its k-mesh is 2×2 shifted for structures and 3×3 for energies, which are extrapolated from a Gaussian smearing of 0.2 eV. Each energy had a search for lower electronic states. rev-vdW-DF2's also tested for a magnet, and the other methods have spin only where it found one. In a bond or a structure the slab's atoms are marked (s) and the layer's (l), and z is from the slab's highest atom under the layer alone. Atoms count as bonded within 1.22 times the sum of their covalent radii plus 0.1 Å, and hollows of different stacking aren't told apart. Wavenumbers are with the slab held still, so by the reduced mass the stretch of a bond to one of its atoms is too low, by up to about half where that atom is much the lighter. The layer is held still too, so the stretch of a heavy atom's bond to one of its light atoms can be several times too low. The layer's copies are spectators, and whatever the equation names is added to them. Every structure has that same count, which stay whole on the slab but are arranged anew, and its energy is taken against the layer alone, as its own search arranged it, which needn't be the lowest way. What is added can squeeze the spectators into the rest of a small cell, which can cost more than on a wide face at this coverage. Only a metal atom that is added, bare or in a complex, may bond to spectators, and not if one of its ligands is their like. Any other bond to one counts as another species, and so as another step. Whether such a layer would form, or last at a process's temperature, isn't tested here. Each reactant and product is at its lowest found, in a cell of its own with the whole layer. But MoO2(acac)2* was sought by landing the free molecule, so a lower form may lie behind a barrier. A path may pass through such a form, and the values still count from the given one.", "the_layer_alone_in_rev-vdW-DF2": {"copies_by_their_bonds": {"C to 3 Mo; H to 1 Mo": 10}}, "search": "The learned potential PET-MAD began 18 scans and 40 guesses with the bonds half made, tried tops in 96 further arrangements of the spectators, and refined the lowest. DFT tried 3 of its lowest paths, and a lower one may exist. Moves between sites, of the spectators too, are taken to be faster than the step.", "known_errors": ["Against 15 barriers of small molecules on Ru, Rh, Ir and NiAl, derived from measurements (three are those of functionals that match molecular beams, one of them RPBE), the mean absolute error was 0.41 eV (46% of the mean size) in rev-vdW-DF2, 0.50 (55%) in r²SCAN+rVV10, 0.35 (39%) in optB88-vdW and 0.16 (18%) in RPBE. On average rev-vdW-DF2 put the 7 from the gas 0.56 eV (77%) too low, the 5 splittings on the surface 0.29 eV (31%) too low and the 3 recombinations 0.28 eV (22%) too high. In rev-vdW-DF2, 29 differences between them of over 0.2 eV (0.87 on average) were 58% off, and 86% had the right sign. So rev-vdW-DF2 missed our pass mark (0.2 eV and 25%, with differences under 50% off and 85% right in sign). RPBE met it. Trends between faces are barely tested. No measured case had a halogen, a precursor or a large ligand, or was on Mo or a silicide.", "In all 26 whole reactions that were checked against tabulated enthalpies (of metal halides, carbonyls and RuO₄), all four methods put the way from the gaseous precursor to the film too far uphill, by a mean 1.6 to 1.9 eV a molecule (47% to 57% of the mean size). Their spread doesn't show this error, and how it's shared among the steps is unknown.", "That check is of clean faces. Among spectators only two values were checked, water's binding among O on Ru and CO's barrier to burning among O on Rh (with 0.44 of a layer, against the measured 0.5), and the mean absolute error was 0.18 eV (20% of the mean size) in rev-vdW-DF2, 0.33 (37%) in r²SCAN+rVV10, 0.18 (21%) in optB88-vdW and 0.27 (30%) in RPBE. These are too few for a pass.", "A lower arrangement may exist. A fragment that is no step's reactant has seldom had such a start.", "Of 161 random states and tops on covered faces, a search twice as long from another seed found one lower by over 0.1 eV for 29 (18%), by 1.12 eV at most, and only a higher one for 25. It found one for 1 of the 2 that had none.", "In 14 random cases with no spin in the narrower cells, VASP's r²SCAN+rVV10 gave the saddles' heights over their two ends within 0.008 eV of this program's on average (1.0% of their mean size), and 0.04 eV at worst."], "outcome": "The top is a saddle that was converged on DFT's forces, with a negative curvature along its mode. DFT relaxations from its two sides gave the structures before and after it. Those could stop at 0.05 eV/Å, so either may be a shelf and no true minimum.", "top_above_the_reactants_eV": {"covered": {"rev-vdW-DF2": 0.63, "r²SCAN+rVV10": 0.65, "optB88-vdW": 0.73, "RPBE": 0.74, "range": "0.11 eV, 16% of their mean size (0.10 eV without RPBE)"}, "clean": {"r²SCAN+rVV10": 0.68, "optB88-vdW": 0.68, "RPBE": 0.7}}, "top_above_the_free_molecule_eV": {"covered": {"rev-vdW-DF2": -3.24, "r²SCAN+rVV10": -3.69, "optB88-vdW": -3.43, "RPBE": 0.59, "range": "4.28 eV, 156% of their mean size (0.45 eV without RPBE)", "signs": "differ, but only by RPBE's"}, "clean": {"rev-vdW-DF2": -5.41, "r²SCAN+rVV10": -5.99, "optB88-vdW": -5.27, "RPBE": -2.04}}, "rise_of_the_top_from_the_clean_face_eV": {"rev-vdW-DF2": 2.16, "r²SCAN+rVV10": 2.3, "optB88-vdW": 1.85, "RPBE": 2.63, "range": "0.78 eV, 35% of their mean size (0.45 eV without RPBE)", "signs": "agree"}, "entrance": "PET-MAD pressed the molecule through the layer onto the slab and lifted it off in several ways, and DFT relaxed only the highest point of the lowest one or two, with the height of its centre held and springs that keep its bonds from stretching far, which can raise it. A point whose layer then moved by over 0.8 Å is passed over, so the easiest way in may be lower. It lay 4.0 Å from the slab, and at -0.63 eV against the free molecule in rev-vdW-DF2. So no clear barrier over the gas was seen, but the potential may hide one further in.", "rates": {"about": "By transition-state theory, at kT/h over the highest in free energy of the top and the two sides, with no tunnelling, diffusion or count of equivalent paths. Where two fragments meet, a constant is per site, and is to be multiplied by both coverages. The adsorbate's atoms vibrate harmonically on a rigid slab, with imaginary modes and those under 50 cm⁻¹ raised to that, which understates the entropy of what is loosely bound. They leave out the layer's own vibrations and the entropy of its arrangements. The products apart have no energy here, so no rise to them is counted.", "°C": [200, 300, 400], "forward": {"rev-vdW-DF2_zero_point_change_to_the_top_eV": -0.16, "rev-vdW-DF2_prefactor_over_the_top_at_300_°C_per_s": "8.9e+12", "log10_rate_constant_per_s": {"rev-vdW-DF2": [7.9, 8.8, 9.5], "r²SCAN+rVV10": [7.7, 8.7, 9.4], "optB88-vdW": [6.9, 8.0, 8.8], "RPBE": [6.7, 7.9, 8.7], "range": [1.2, 0.9, 0.8], "range_without_RPBE": [1.0, 0.8, 0.7]}}, "from_the_gas": {"about": "Of an ideal gas that is trapped at every collision, and then either leaves or takes this step, on 15 sites a nm². It assumes a free way to where the path begins, which may be a ready hole in the layer, so the real chance may be orders of magnitude lower.", "collisions_per_site_and_s_at_10_Pa": [4500.0, 4100.0, 3700.0], "log10_chance_per_collision_if_the_way_in_is_free": {"rev-vdW-DF2": [0.0, 0.0, 0.0], "r²SCAN+rVV10": [0.0, 0.0, 0.0], "optB88-vdW": [0.0, 0.0, 0.0], "RPBE": [-14.0, -13.1, -12.5], "range": [14.0, 13.1, 12.5], "range_without_RPBE": [0.0, 0.0, 0.0]}}}, "in_rev-vdW-DF2": {"apart": {"MoO2(acac)2*": "Mo to 4 Mo; C to 2 Mo; H to 1 Mo; C to 1 Mo; O to 1 Mo; O to 3 Mo (×2)"}, "along_the_path": {"before": {"eV_against_the_top_on_the_structures_mesh": -0.62, "parting_C8–H9_Å": 1.13, "bonded": "Mo to 4 Mo; C to 2 Mo; H to 1 Mo; C to 1 Mo; O to 1 Mo; O to 3 Mo (×2)"}, "top": {"eV_against_the_top_on_the_structures_mesh": 0.0, "parting_C8–H9_Å": 1.56, "bonded": "Mo to 4 Mo; C to 3 Mo; H to 2 Mo; C to 1 Mo; O to 1 Mo; O to 3 Mo (×2)"}, "after": {"eV_against_the_top_on_the_structures_mesh": -0.76, "parting_C8–H9_Å": 2.5, "bonded": "Mo to 4 Mo; C to 2 Mo; H to 3 Mo; C to 1 Mo; O to 1 Mo; O to 3 Mo (×2)"}}, "at_the_top": {"bonds_to_the_slab_Å": {"Mo1–Mo(s)": [2.62, 2.95, 2.96, 3.29], "C8–Mo(s)": [2.23, 2.35, 2.4], "H9–Mo(s)": [1.93, 2.07], "C10–Mo(s)": [2.19], "O15–Mo(s)": [2.05], "O30–Mo(s)": [2.05, 2.08, 2.21], "O31–Mo(s)": [2.09, 2.09, 2.12]}, "own_bonds_Å": {"C2–C6": 1.5, "Mo1–O7": 2.09, "C6–O7": 1.3, "C6–C8": 1.45, "C8–C10": 1.55, "C10–C11": 1.52, "Mo1–O15": 2.11, "C10–O15": 1.41, "C16–C20": 1.5, "Mo1–O21": 2.08, "C20–O21": 1.29, "C20–C22": 1.4, "C22–C24": 1.4, "C24–C25": 1.51, "Mo1–O29": 2.09, "C24–O29": 1.28, "Mo1–O30": 2.25, "Mo1–O31": 2.08}, "bader_charge_e": -2.96, "bader_charges_e": {"Mo1": 1.67, "C2": 0.02, "C6": 0.69, "O7": -1.09, "C8": -0.53, "C10": 0.25, "C11": 0.03, "O15": -1.06, "C16": 0.02, "C20": 0.73, "O21": -1.13, "C22": -0.05, "C24": 0.75, "C25": 0.01, "O29": -1.12, "O30": -1.1, "O31": -1.1}, "work_function_eV": {"the_layer_alone": 3.5, "with_it": 3.46}, "wavenumbers_cm-1": "1116i 43 50 59 70 97 107 120 132 140 143 162 180 192 194 207 213 228 241 246 259 267 286 303 324 337 377 389 415 419 428 451 460 485 497 507 532 533 549 565 573 641 653 657 723 770 841 890 929 932 972 981 1000 1000 1007 1011 1015 1025 1064 1087 1180 1244 1265 1292 1317 1330 1342 1342 1346 1378 1402 1412 1413 1419 1419 1426 1436 1438 1511 1520 2903 2913 2942 2950 2984 2990 3001 3003 3018 3040 3046 3048 3111", "to_the_nearest_spectators_Å": ["H14–H(l) 1.97", "H5–H(l) 2.06", "H4–H(l) 2.26"], "structure_Å": "Mo1 0.00 0.00 2.18; C2 3.82 -1.59 3.46; H3 4.20 -0.97 4.30; H4 3.37 -2.49 3.89; H5 4.67 -1.84 2.82; C6 2.81 -0.76 2.72; O7 1.65 -0.65 3.29; C8 3.15 0.12 1.63; H9 4.62 0.55 1.34; C10 2.69 1.56 1.99; C11 3.25 2.09 3.29; H12 2.84 1.53 4.15; H13 4.35 2.02 3.31; H14 2.97 3.15 3.44; O15 1.28 1.67 1.99; C16 -1.68 2.49 5.40; H17 -0.73 2.86 5.81; H18 -2.39 2.33 6.22; H19 -2.06 3.27 4.72; C20 -1.41 1.23 4.62; O21 -0.67 1.39 3.58; C22 -1.93 0.00 5.05; H23 -2.52 0.00 5.97; C24 -1.68 -1.23 4.44; C25 -2.21 -2.50 5.05; H26 -3.09 -2.84 4.48; H27 -2.51 -2.36 6.10; H28 -1.45 -3.29 4.98; O29 -1.01 -1.40 3.35; O30 -2.06 0.07 1.29; O31 0.40 -1.80 1.23; Mo(s) 0.82 1.81 -0.01; Mo(s) 1.89 -0.89 0.09; Mo(s) -1.83 1.75 0.08; Mo(s) -0.90 -0.84 -0.14; Mo(s) 3.60 1.76 0.01; Mo(s) 4.59 -0.78 -0.06; Mo(s) -3.66 -0.78 0.01; Mo(s) 0.03 -3.38 -0.09; H(l) 2.61 4.44 1.99; H(l) 5.72 -3.47 2.14; H(l) 2.69 -3.58 2.03"}}, "doubts": ["Some of these results are doubtful; see the notes after them."], "notes_on_the_results": {"doubts": ["In rev-vdW-DF2 1 of 4 starts of MoO2(acac)2* on the clean face didn't stay as they were. The lowest of those became MoO(acac)2* + O*, 0.04 eV below the given state, which may be short-lived."]}, "run_times": ["a search for a fragment's layers with the learned potential PET-MAD (188 atoms): 8,677 s on 16 vCPUs (Intel Xeon).", "anneals by molecular dynamics, and relaxations with a learned potential, and not DFT (140 atoms): 128 s on one shared H100.", "relaxations with a learned potential, and not DFT (140 atoms): 3 s on one shared H100.", "rev-vdW-DF2 relaxation of a slab in our DFT code, 4 runs (140 atoms): 132 to 286 s each on 16 vCPUs (AMD EPYC, Intel Xeon).", "rev-vdW-DF2 single point on a slab in our DFT code, with a search for lower electronic states, 3 runs (140 atoms): 81 to 1,208 s each on 16 vCPUs (AMD EPYC, Intel Xeon).", "a search for a fragment's poses with the learned potential PET-MAD (131 atoms): 2,301 s on 16 vCPUs (AMD EPYC).", "a search for a step's saddles with the learned potential PET-MAD, 2 runs (131 to 171 atoms): 603 to 3,850 s each on 16 vCPUs (AMD EPYC, Intel Xeon).", "a search for a fragment's poses among spectators with the learned potential PET-MAD (171 atoms): 2,183 s on 16 vCPUs (Intel Xeon).", "rev-vdW-DF2 search for a saddle and its ends in our DFT code, with the learned potential PET-MAD choosing the steps (171 atoms): 3,460 s on 16 vCPUs (AMD EPYC).", "r²SCAN+rVV10 single point on a slab in our DFT code, with a search for lower electronic states, 2 runs (140 to 171 atoms): 386 to 563 s each on 16 vCPUs (AMD EPYC, Intel Xeon).", "optB88-vdW single point on a slab in our DFT code, with a search for lower electronic states, 2 runs (140 to 171 atoms): 108 to 175 s each on 16 vCPUs (AMD EPYC).", "RPBE single point on a slab in our DFT code, with a search for lower electronic states, 2 runs (140 to 171 atoms): 142 to 157 s each on 16 vCPUs (AMD EPYC, Intel Xeon).", "a run of our DFT code that needed more memory (171 atoms): 276 s on 16 vCPUs (AMD EPYC).", "rev-vdW-DF2 single point on a slab in our DFT code, with a search for lower electronic states (171 atoms): 348 s on 32 vCPUs (AMD EPYC).", "rev-vdW-DF2 force constants of an adsorbate by finite differences in our DFT code, 6 runs (171 atoms): 1,252 to 2,229 s each on 16 vCPUs (AMD EPYC)."]}